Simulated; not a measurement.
{"formula": "Ca2Bi3", "space_group": "Immm", "property": "orbital make-up of the electronic states", "method": {"name": "r²SCAN+rVV10, with Löwdin's projections of the states", "program": "our DFT code", "known_error": "In our tests on 61 crystals, our DFT code and VASP agreed within 0.05 eV on a centre and 1 point on a share nine times in ten, but another choice of orbitals often changes a share by 10 to 60% of itself, and typically moves a centre by 0.1 eV, or by 0.3 for an early metal's d and 0.7 for a metal's p."}, "notes": ["Our DFT code projects the states on free atoms' orbitals, made orthogonal by Löwdin's method, and our own script averages over energy, so counts and shares are approximate.", "A shell's centre is the mean energy of the middle 80% of its filled states, over all its element's atoms, and its marks are the means around their 10% and 90% points. Its count includes its share of the bonds, so a formally empty shell has one too.", "Energies are from the Fermi level, and states are counted down to −17 eV. A shell may have gaps between its marks, so its centre is a mean and needn't be a level. Weight in a distant band can pull a mark far out, and the centre too.", "Densities of states are of both spins, and are converged to about 5%, except beside narrow peaks and in dips. Those at the Fermi level are averaged over about 0.1 eV, so beside a steep edge they take in its tail.", "The rest of the states lies in shells that aren't named, such as most elements' outer s, or in no orbital, as between the atoms. Most metals' empty p shells aren't projected on, so their neighbours' counts and shares take in part of that weight.", "The empty d shell of Ca is projected on for the shares, and not for the counts.", "The d shell of Ca is wide enough to take in part of the neighbours' states, so its weight at the Fermi level can be too high.", "These states are calculated without spin–orbit coupling, which would split Bi 6p."], "structure": {"cell": {"a": 4.352, "b": 8.044, "c": 9.088}, "sites": [["Ca", "4i", 0, 0, 0.2745], ["Bi", "2b", 0, 0.5, 0.5], ["Bi", "4g", 0, 0.2997, 0]], "relaxed_in": "r²SCAN+rVV10", "starting_structure": "a calculated one from the Alexandria database"}, "values": {"filled_shells": {"Bi 6s": {"electrons_per_atom": 1.9, "centre_eV": -10.68, "lower_mark_eV": -12.1, "upper_mark_eV": -7.1}, "Bi 6p": {"electrons_per_atom": 3.9, "centre_eV": -2.22, "lower_mark_eV": -4.8, "upper_mark_eV": -0.6}}, "states_at_the_fermi_level_per_eV_per_atom": 0.48, "mean_states_per_eV_per_atom_in_ranges_from_the_fermi_level": {"−1.5 to 0 eV": 0.62, "−0.3 to 0 eV": 0.44, "0 to 0.3 eV": 0.35, "0 to 1.5 eV": 0.27}, "shares_at_the_fermi_level_percent": {"Bi 6p": 72, "Ca 3d": 21, "Bi 6s": 4, "the rest": 3}, "states_at_the_fermi_level_per_eV_per_atom_of_its_element": {"Ca 3d": 0.25, "Bi 6s": 0.03, "Bi 6p": 0.58}}, "ground_state": {"method": "r²SCAN+rVV10", "program": "our DFT code", "energy_above_hull_meV_per_atom": 25, "magnetic_order": "none"}, "notes_on_the_results": {"notes": ["Within 1.5 eV of the Fermi level the density of states, per eV and atom and averaged over about 0.1 eV, is highest (0.90) at −1.15 eV. It stays above half of that from −2.68 to −0.48 eV, which reaches beyond those 1.5 eV. Within 1.5 eV of the Fermi level it is lowest (0.17) at +0.45 eV.", "The remaining notes are on the crystal's structure and ground state.", "Another structure of this formula, one built by analogy in space group Pnna, lies 18 meV per atom below the crystal."]}, "run_times": {"this_property": ["Our DFT code, r²SCAN+rVV10 single point with density of states, 2 runs (5 atoms, 9×9×9 k-mesh, 17×17×17 k-mesh for the density of states): 18 to 50 s each on 16 vCPUs.", "Of these, the runs added for the analysis of the shells (methods run: r²SCAN+rVV10) used 4.8 vCPU-minutes.", "Of these, the runs added for the analysis of the Fermi level (methods run: r²SCAN+rVV10) used 13 vCPU-minutes.", "A calculation may also rest on runs that weren't added for it."]}}